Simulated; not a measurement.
{"formula": "Ti2Pt2SnSi", "space_group": "Pm", "property": "point defect", "of": {"defect": "Al on Si's site", "site": ["Si", "1a", 0.2455, 0, 0.243]}, "method": {"name": "HSE06 supercell at one k-point, with the atoms held where r²SCAN left them after a search in PBEsol, and corrected for its size", "program": "VASP 6.6.1, with our DFT code for the band gap and the permittivities, and pydefect 0.10.1 for the correction"}, "notes": ["This method can miss carriers that trap themselves on low-spin Co in its oxides, so it may miss one on Pt here, and a shallow level may in truth be deep.", "Only the nearest neighbours are listed, so longer bonds may be left out.", "A shallow level's depth isn't the hybrid's own, since the model takes its mass and permittivity from the study in r²SCAN.", "The remaining notes are on the crystal's structure and ground state.", "In an intermetallic compound, boride, carbide or silicide of a transition metal, the gap in r²SCAN can be too wide as well as too narrow.", "With spin–orbit coupling a gap in r²SCAN is usually too narrow, so it needn't be nearer the real one than the gap without."], "caution": "Some of these results are doubtful; see the notes after them.", "structure": {"cell": {"a": 10.441, "b": 4.257, "c": 10.469, "beta": 109.44}, "sites": [["Ti", "1a", 0, 0, 0], ["Ti", "1a", 0.2426, 0, 0.7536], ["Ti", "1a", 0.4903, 0, 0.4848], ["Ti", "1a", 0.751, 0, 0.2467], ["Ti", "1b", 0.1201, 0.5, 0.3632], ["Ti", "1b", 0.3687, 0.5, 0.1199], ["Ti", "1b", 0.627, 0.5, 0.8765], ["Ti", "1b", 0.8658, 0.5, 0.6202], ["Pt", "1a", 0.239, 0, 0.9987], ["Pt", "1a", 0.4962, 0, 0.7466], ["Pt", "1a", 0.7326, 0, 0.4838], ["Pt", "1a", 0.9999, 0, 0.2391], ["Pt", "1b", 0.1178, 0.5, 0.6361], ["Pt", "1b", 0.3673, 0.5, 0.357], ["Pt", "1b", 0.635, 0.5, 0.1321], ["Pt", "1b", 0.882, 0.5, 0.8826], ["Sn", "1a", 0.4977, 0, -0.0001], ["Sn", "1a", 0.7478, 0, 0.7452], ["Sn", "1a", 0.9951, 0, 0.4955], ["Sn", "1b", 0.3669, 0.5, 0.6165], ["Si", "1a", 0.2455, 0, 0.243], ["Si", "1b", 0.1203, 0.5, 0.8757], ["Si", "1b", 0.619, 0.5, 0.3671], ["Si", "1b", 0.875, 0.5, 0.1223]], "relaxed_in": "r²SCAN", "starting_structure": "a calculated one from the Open Quantum Materials Database"}, "values": {"host_band_gap_eV": 1.43, "stable_charges": [0, -1], "transition_levels": [{"charges": "0/-1", "above_valence_band_eV": 0.03, "below_conduction_band_eV": 1.41, "kind": "shallow acceptor"}]}, "ground_state": {"method": "r²SCAN", "program": "our DFT code", "energy_above_hull_meV_per_atom": 27, "magnetic_order": "none"}, "notes_on_the_results": {"notes": ["Charges from +1 to −1 were calculated, in a supercell of 72 atoms whose images lie 10.4 Å apart. There, at one mean-value k-point, away from Γ, VASP relaxed ten defect structures with PBEsol, and then, with r²SCAN, the best at each charge that the defect held. A relaxation stops, often at its first step in the second functional, once it is predicted to gain under 4 meV more in the first or 8 meV in the second, and that gain is counted. One that runs out of steps may have up to 50 meV left. The size correction (after Kumagai and Oba) uses a static permittivity of 23. Of three sites it is on the one that is lowest at a charge of −1, by 0.01 and 0.06 eV in PBEsol. Its other charges were started only there, and on another site its levels may differ. Of the four sites that Si has, only three were calculated.", "VASP then ran HSE06 on two of the defect's structures and on the perfect cell, with the atoms held. Those are the states that were stable in r²SCAN or might become so, and the hybrid hasn't tested any other charge. The valence-band top is the perfect cell's highest level, moved by r²SCAN's step from its k-point to the true top, and the gap of 1.4 eV is HSE06's by our DFT code. These values leave out spin–orbit coupling, which narrows the ground state's gap by 0.12 eV.", "As the Fermi level rises through the gap, the defect's charge goes from 0 to −1. (0/−1) is shallow: no deeper state of its hole was found, and a hydrogen-like model with a calculated band mass of 0.98 free-electron masses binds it by roughly 0.025 eV. No positive state was found to be stable in the gap.", "Counting from the valence-band top, the study from r²SCAN's energies, in the same gap, has (0/−1) shallow, about 0.025 eV from the valence-band top by a hydrogen-like model.", "At a charge of −1, it has 4 Pt at 2.60 Å and 6 Ti at 2.94 to 2.99 Å, where Si had 4 Pt at 2.54 to 2.56 Å and 6 Ti at 2.94 to 2.99 Å.", "In HSE06 some of the charge is in a band at a charge of 0, so that state is left out.", "These further numbers aren't settled. A state at a charge of 0 isn't counted, since some of the charge is in a band. If it is counted, then by HSE06's own states, at 0 and −1, (0/−1) lies 0.05 eV above the valence-band top. The energy of so spread a hole depends on the cell. At its one k-point, the perfect crystal's highest filled level lies 0.17 eV below the valence-band top, and the hole gains up to 0.10 eV by exchange with itself.", "The remaining notes are on the crystal's structure and ground state.", "The ground state's band edges weren't searched for again with spin–orbit coupling, so its gap with that may be too wide."], "on_the_method": {"known_error": "Only two deep acceptors' levels were checked, which were 0.06 and 0.13 eV deeper than measured."}}, "run_times": {"this_property": ["Our DFT code, r²SCAN single point (24 atoms, 24 k-points): 27 s on 4 vCPUs (AMD EPYC).", "Our DFT code, HSE06 single point with band energies (24 atoms, 48 k-points, bands at 1 k-point): 5.6 min on 32 vCPUs (Intel Xeon).", "Our DFT code, r²SCAN single point with band energies (24 atoms, 48 k-points, bands at 4 k-points): 14 s on 16 vCPUs (AMD EPYC).", "Our DFT code, r²SCAN DFPT Γ-point phonons, permittivity and Born charges with their ground state (24 atoms, 60 k-points, further k-points of its own for the field's response): 6.5 min on 16 vCPUs (AMD EPYC).", "pydefect, finite-size charge corrections, 10 runs: 2 to 3 s each on 4 vCPUs (AMD EPYC), summing to 23 s.", "Its runs, timed or not, include those on the perfect crystal, and the semilocal search for the defect's structures."]}}